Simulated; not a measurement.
{"formula": "La3YTe6", "space_group": "Pnnm", "property": "electric field gradients and quadrupole couplings", "method": {"name": "r²SCAN+rVV10", "program": "dft", "known_error": "In our tests on 74 crystals, 83 quadrupole couplings of various elements lay typically 10% from the measured ones, and within 25% four times in five, though small ones can be far off."}, "notes": ["The gradients are for atoms at rest. Vzz is the tensor's principal value of largest size. A coupling is the size of eQVzz/h, for the isotope's tabulated quadrupole moment Q (Stone, IAEA, INDC(NDS)-0833, 2021). A site's number counts its element's sites in the structure's order.", "Spin–orbit coupling is left out, which can move the gradients at and beside Te. In our tests it moved some heavy elements' by next to nothing, and Bi's in Bi₂Se₃ by over half.", "The remaining notes are on the crystal's structure and ground state.", "The ground state's band edges weren't searched for again with spin–orbit coupling, so its gap with that may be too wide. The ground state's two gaps alone don't show whether spin–orbit coupling has inverted the bands.", "With spin–orbit coupling a gap in r²SCAN+rVV10 is usually too narrow, unless the bands are inverted, so it needn't be nearer the real one than the gap without."], "caution": "The crystal's structure or ground state is in some doubt; see the notes after the results.", "values": {"sites": {"La1": {"Vzz_1e21_V_per_m2": -5.21, "asymmetry": 0.46, "Vzz_axis": "along c", "isotope": "139La", "quadrupole_coupling_size_MHz": 25.9, "highest_NQR_line_MHz": 5.44}, "La2": {"Vzz_1e21_V_per_m2": -6.54, "asymmetry": 0.5, "Vzz_axis": "at 26° to its shortest bond (to Te)", "isotope": "139La", "quadrupole_coupling_size_MHz": 32.6, "highest_NQR_line_MHz": 6.79}, "La3": {"Vzz_1e21_V_per_m2": 4.01, "asymmetry": 0.02, "Vzz_axis": "at 85° to its shortest bond (to Te)", "isotope": "139La", "quadrupole_coupling_size_MHz": 20.0, "highest_NQR_line_MHz": 4.28}, "Y1": {"Vzz_1e21_V_per_m2": -5.79, "asymmetry": 0.07}, "Y2": {"Vzz_1e21_V_per_m2": -1.4, "asymmetry": 0.53}, "Te1": {"Vzz_1e21_V_per_m2": -4.68, "asymmetry": 0.25}, "Te2": {"Vzz_1e21_V_per_m2": -7.22, "asymmetry": 0.52}, "Te3": {"Vzz_1e21_V_per_m2": -5.92, "asymmetry": 0.33}, "Te4": {"Vzz_1e21_V_per_m2": -11.2, "asymmetry": 0.43}, "Te5": {"Vzz_1e21_V_per_m2": -7.28, "asymmetry": 0.19}, "Te6": {"Vzz_1e21_V_per_m2": -8.4, "asymmetry": 0.58}}}, "structure": {"cell": {"a": 15.744, "b": 19.221, "c": 4.44}, "sites": [["La", "4g", 0.2499, 0.1, 0], ["La", "4g", 0.3212, 0.8493, 0], ["La", "4g", 0.4499, 0.2803, 0], ["Y", "2a", 0, 0, 0], ["Y", "2c", 0, 0.5, 0], ["Te", "4g", 0.1044, 0.2445, 0], ["Te", "4g", 0.1262, 0.8878, 0], ["Te", "4g", 0.1885, 0.7112, 0], ["Te", "4g", 0.1909, 0.4765, 0], ["Te", "4g", 0.4072, 0.581, 0], ["Te", "4g", 0.4745, 0.1075, 0]], "relaxed_in": "r²SCAN+rVV10", "starting_structure": "a guess, made by putting other elements into another crystal's structure, and relaxing or resizing it with learned potentials"}, "ground_state": {"method": "r²SCAN+rVV10", "program": "dft", "energy_above_hull_meV_per_atom": 0, "magnetic_order": "none"}, "notes_on_the_results": {"notes": ["The remaining notes are on the crystal's structure and ground state.", "In r²SCAN+rVV10, a gap as narrow as this crystal's is often half the real one, or less."]}, "run_times": {"this_property": ["r²SCAN+rVV10 single point with electric field gradients (40 atoms, 28 k-points): 76 s on 16 vCPUs (Intel Xeon)."]}}